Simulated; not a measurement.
{"formula": "SiC", "space_group": "R3m", "property": "point defect", "of": {"defect": "Ti on Si's site", "site": ["Si", "3a", 0, 0, 0.2917]}, "method": {"name": "HSE06 supercell at one k-point, with the atoms held where r²SCAN left them after a search in PBEsol, and corrected for its size", "program": "VASP 6.6.1, with our DFT code for the band gap and the permittivities, and pydefect 0.10.1 for the correction"}, "notes": ["VASP then ran HSE06 on one of the defect's structures and on the perfect cell, with the atoms held. Those are the states that were stable in r²SCAN or might become so, with any other spin that lay lowest in PBEsol but that neither of the two could hold, and the hybrid hasn't tested any other charge. The valence-band top is the perfect cell's highest level, moved by r²SCAN's step from its k-point to the true top, and the gap of 2.6 eV is HSE06's by our DFT code.", "Where Ti has a partly filled d or f shell, its levels are less sure, since its structures and spins come from semilocal functionals, and a hybrid too can misplace such a shell.", "An electron that might trap itself beside it wasn't sought. Only the nearest neighbours are listed, so longer bonds may be left out.", "The remaining notes are on the crystal's structure and ground state.", "The gap in r²SCAN is typically 20 to 30% too narrow, by our tests."], "caution": "Some of these results are doubtful; see the notes after them.", "structure": {"cell": {"a": 3.079, "c": 60.41}, "sites": [["Si", "3a", 0, 0, 0], ["Si", "3a", 0, 0, 0.0834], ["Si", "3a", 0, 0, 0.2083], ["Si", "3a", 0, 0, 0.2917], ["Si", "3a", 0, 0, 0.4584], ["Si", "3a", 0, 0, 0.5833], ["Si", "3a", 0, 0, 0.7084], ["Si", "3a", 0, 0, 0.8333], ["C", "3a", 0, 0, 0.0312], ["C", "3a", 0, 0, 0.1146], ["C", "3a", 0, 0, 0.2395], ["C", "3a", 0, 0, 0.3229], ["C", "3a", 0, 0, 0.4896], ["C", "3a", 0, 0, 0.6147], ["C", "3a", 0, 0, 0.7397], ["C", "3a", 0, 0, 0.8646]], "relaxed_in": "r²SCAN", "starting_structure": "a measured one from the Crystallography Open Database"}, "values": {"host_band_gap_eV": 2.61, "stable_charges": [0], "transition_levels": []}, "ground_state": {"method": "r²SCAN", "program": "our DFT code", "energy_above_hull_meV_per_atom": 0, "magnetic_order": "none"}, "notes_on_the_results": {"notes": ["Charges from +2 to −2 were calculated, in a supercell of 144 atoms whose images lie 9.2 Å apart. There, at one mean-value k-point, away from Γ, VASP relaxed 17 defect structures with PBEsol, and then, with r²SCAN, the best at each charge that the defect held. A relaxation stops, often at its first step in the second functional, once it is predicted to gain under 4 meV more in the first or 8 meV in the second, and that gain is counted. One that runs out of steps may have up to 50 meV left. The size correction (after Kumagai and Oba) uses a static permittivity of 9.8 to 10.1 by axis. Of three sites it is on the one that is lowest at a charge of 0, by 0.05 and 0.07 eV in PBEsol. Its other charges were started only there, and on another site its levels may differ. Of the eight sites that Si has, only three were calculated.", "The defect is neutral at every Fermi level, with no level found in the gap. No positive state was found to be stable in the gap. No negative state was found to be stable in the gap.", "Counting from the valence-band top, the study from r²SCAN's energies, in the same gap, has no level in the gap.", "At a charge of 0, it has 4 C at 1.98 to 2.01 Å, where Si had 4 C at 1.89 Å.", "HSE06 often makes so wide a gap too narrow, by a few tenths of an eV or, in the widest, by over 2 eV, so levels may lie further from one edge or both than is given, and one just inside the true gap may be missed."], "on_the_method": {"known_error": "This sort of defect wasn't checked systematically, but donors' levels deeper than 0.1 eV were 0.3 eV from measured ones on average, and anion vacancies' 0.5 eV."}}, "run_times": {"this_property": ["Our DFT code, r²SCAN single point (16 atoms, 64 k-points): 6 s on 4 vCPUs (Intel Xeon 6975P-C).", "Our DFT code, HSE06 single point with band energies (16 atoms, 64 k-points, bands at 1 k-point): 32 s on 16 vCPUs (Intel Xeon).", "Our DFT code, r²SCAN single point with band energies (16 atoms, 121 k-points, bands at 4 k-points): 5 s on 4 vCPUs (AMD EPYC 9R45).", "Our DFT code, r²SCAN DFPT Γ-point phonons, permittivity and Born charges with their ground state (16 atoms, 64 k-points, further k-points of its own for the field's response): 25 s on 16 vCPUs (AMD EPYC).", "pydefect, finite-size charge corrections, 15 runs: 2 to 9 s each on 4 vCPUs (AMD EPYC), summing to 50 s.", "Its runs, timed or not, include those on the perfect crystal, and the semilocal search for the defect's structures."]}}